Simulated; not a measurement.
{"formula": "Zr2BC", "space_group": "Cmcm", "property": "orbital make-up of the electronic states", "method": {"name": "r²SCAN, with Löwdin's projections of the states", "program": "our DFT code", "known_error": "In our tests on 61 crystals, our DFT code and VASP agreed within 0.05 eV on a centre and 1 point on a share nine times in ten, but another choice of orbitals often changes a share by 10 to 60% of itself, and typically moves a centre by 0.1 eV, or by 0.3 for an early metal's d and 0.7 for a metal's p."}, "notes": ["Our DFT code projects the states on free atoms' orbitals, made orthogonal by Löwdin's method, and our own script averages over energy, so counts and shares are approximate.", "A shell's centre is the mean energy of the middle 80% of its filled states, over all its element's atoms, and its marks are the means around their 10% and 90% points. Its count includes its share of the bonds, so a formally empty shell has one too.", "Energies are from the Fermi level, and states are counted down to −17 eV. A shell may have gaps between its marks, so its centre is a mean and needn't be a level. Weight in a distant band can pull a mark far out, and the centre too.", "Densities of states are of both spins, and are converged to about 5%, except beside narrow peaks and in dips. Those at the Fermi level are averaged over about 0.1 eV, so beside a steep edge they take in its tail.", "The rest of the states lies in shells that aren't named, such as most elements' outer s, or in no orbital, as between the atoms. Most metals' empty p shells aren't projected on, so their neighbours' counts and shares take in part of that weight."], "values": {"filled_shells": {"Zr 4d": {"electrons_per_atom": 2.8, "centre_eV": null, "lower_mark_eV": null, "upper_mark_eV": -0.5}, "B 2p": {"electrons_per_atom": 2.5, "centre_eV": -3.08, "lower_mark_eV": null, "upper_mark_eV": -1.2}, "C 2p": {"electrons_per_atom": 3.3, "centre_eV": -2.73, "lower_mark_eV": -4.2, "upper_mark_eV": -1.4}}, "states_at_the_fermi_level_per_eV_per_atom": 0.33, "mean_states_per_eV_per_atom_in_ranges_from_the_fermi_level": {"−1.5 to 0 eV": 0.42, "−0.3 to 0 eV": 0.36, "0 to 0.3 eV": 0.29, "0 to 1.5 eV": 0.28}, "shares_at_the_fermi_level_percent": {"Zr 4d": 78, "C 2p": 10, "B 2p": 8, "the rest": 4}, "states_at_the_fermi_level_per_eV_per_atom_of_its_element": {"Zr 4d": 0.51, "B 2p": 0.1, "C 2p": 0.14}}, "structure": {"cell": {"a": 3.428, "b": 19.278, "c": 3.269}, "sites": [["Zr", "4c", 0, 0.0702, 0.25], ["Zr", "4c", 0, 0.3076, 0.25], ["B", "4c", 0, 0.4755, 0.25], ["C", "4c", 0, 0.1889, 0.25]], "relaxed_in": "r²SCAN", "starting_structure": "a calculated one from the Alexandria database"}, "ground_state": {"method": "r²SCAN", "program": "our DFT code", "energy_above_hull_meV_per_atom": 66, "magnetic_order": "none"}, "notes_on_the_results": {"notes": ["Part of Zr 4d lies far down, among the s bands, which pull its lower mark down to −7.7 eV, and can pull its centre too, which comes out at −2.63 eV, so neither is given as a value.", "Part of B 2p lies far down, among the s bands, which pull its lower mark down to −7.1 eV, so that isn't given as a value.", "Within 1.5 eV of the Fermi level the density of states, per eV and atom and averaged over about 0.1 eV, is highest (0.72) at −1.35 eV. Within 1.5 eV of the Fermi level it is lowest (0.15) at +0.65 eV."]}, "run_times": {"this_property": ["Our DFT code, r²SCAN single point with density of states (8 atoms, 11×11×11 k-mesh, 7,220-point k-mesh for the density of states): 17 s on 16 vCPUs (AMD EPYC)."]}}